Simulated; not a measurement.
{"formula": "C20H12F4N2", "space_group": "P2_1/c", "property": "electric field gradients and quadrupole couplings", "method": {"name": "r²SCAN+rVV10", "program": "dft", "known_error": "In our tests on 74 crystals, 83 quadrupole couplings of various elements lay typically 10% from the measured ones, and within 25% four times in five, though small ones can be far off."}, "notes": ["The gradients are for atoms at rest. Vzz is the tensor's principal value of largest size. A coupling is the size of eQVzz/h, for the isotope's tabulated quadrupole moment Q (Stone, IAEA, INDC(NDS)-0833, 2021). A site's number counts its element's sites in the structure's order.", "Our tests had no ²H, and no ¹⁴N in a molecule. Where water or a CH₃, NH₃ or NH₄ group turns, a measured coupling is an average, and can be far smaller.", "The remaining notes are on the crystal's structure and ground state.", "In a crystal of molecules, the gap in r²SCAN+rVV10 was typically 35 to 45% narrower than by G₀W₀ in our tests."], "caution": "Some of these results are doubtful; see the notes after them.", "structure": {"cell": {"a": 16.734, "b": 3.69, "c": 11.876, "beta": 95.68}, "sites": [["C", "4e", 0.0232, 0.0231, 0.3904], ["C", "4e", 0.0512, 0.6502, 0.0873], ["C", "4e", 0.0751, 0.63, 0.9774], ["C", "4e", 0.1538, 0.732, 0.4582], ["C", "4e", 0.2617, 0.6492, 0.3564], ["C", "4e", 0.2845, 0.0219, 0.7595], ["C", "4e", 0.323, 0.7548, 0.9403], ["C", "4e", 0.3645, 0.093, 0.7481], ["C", "4e", 0.4029, 0.6741, 0.4274], ["C", "4e", 0.4247, 0.5031, 0.3307], ["H", "4e", 0.0427, 0.0427, 0.3063], ["H", "4e", 0.0922, 0.7356, 0.6547], ["H", "4e", 0.1888, 0.6159, 0.5324], ["H", "4e", 0.307, 0.606, 0.0132], ["H", "4e", 0.4489, 0.7579, 0.4928], ["H", "4e", 0.4866, 0.0558, 0.8185], ["N", "4e", 0.1818, 0.7562, 0.8614], ["F", "4e", 0.2288, 0.1273, 0.6768], ["F", "4e", 0.3828, 0.238, 0.1533]], "relaxed_in": "r²SCAN+rVV10", "starting_structure": "a measured one from the Crystallography Open Database"}, "values": {"sites": {"C1": {"Vzz_1e21_V_per_m2": 3.16, "asymmetry": 0.12}, "C2": {"Vzz_1e21_V_per_m2": 3.34, "asymmetry": 0.13}, "C3": {"Vzz_1e21_V_per_m2": 2.83, "asymmetry": 0.29}, "C4": {"Vzz_1e21_V_per_m2": 3.74, "asymmetry": 0.18}, "C5": {"Vzz_1e21_V_per_m2": -1.94, "asymmetry": 0.87}, "C6": {"Vzz_1e21_V_per_m2": 4.4, "asymmetry": 0.63}, "C7": {"Vzz_1e21_V_per_m2": 2.26, "asymmetry": 0.32}, "C8": {"Vzz_1e21_V_per_m2": 4.33, "asymmetry": 0.79}, "C9": {"Vzz_1e21_V_per_m2": 2.64, "asymmetry": 0.14}, "C10": {"Vzz_1e21_V_per_m2": 1.97, "asymmetry": 0.36}, "H1": {"Vzz_1e21_V_per_m2": 2.87, "asymmetry": 0.04, "isotope": "2H", "quadrupole_coupling_size_MHz": 0.198, "highest_NQR_line_MHz": 0.151}, "H2": {"Vzz_1e21_V_per_m2": 2.75, "asymmetry": 0.08, "isotope": "2H", "quadrupole_coupling_size_MHz": 0.19, "highest_NQR_line_MHz": 0.146}, "H3": {"Vzz_1e21_V_per_m2": 2.59, "asymmetry": 0.07, "isotope": "2H", "quadrupole_coupling_size_MHz": 0.179, "highest_NQR_line_MHz": 0.137}, "H4": {"Vzz_1e21_V_per_m2": 2.9, "asymmetry": 0.08, "isotope": "2H", "quadrupole_coupling_size_MHz": 0.201, "highest_NQR_line_MHz": 0.155}, "H5": {"Vzz_1e21_V_per_m2": 2.91, "asymmetry": 0.06, "isotope": "2H", "quadrupole_coupling_size_MHz": 0.201, "highest_NQR_line_MHz": 0.154}, "H6": {"Vzz_1e21_V_per_m2": 2.89, "asymmetry": 0.07, "isotope": "2H", "quadrupole_coupling_size_MHz": 0.199, "highest_NQR_line_MHz": 0.153}, "N": {"Vzz_1e21_V_per_m2": -8.9, "asymmetry": 0.1, "Vzz_axis": "at 52° to its shortest bond (to C)", "isotope": "14N", "quadrupole_coupling_size_MHz": 4.4, "highest_NQR_line_MHz": 3.41}, "F1": {"Vzz_1e21_V_per_m2": 28.1, "asymmetry": 0.16}, "F2": {"Vzz_1e21_V_per_m2": 27.8, "asymmetry": 0.15}}}, "ground_state": {"method": "r²SCAN+rVV10", "program": "dft", "energy_above_hull_meV_per_atom": 343, "magnetic_order": "none"}, "notes_on_the_results": {"notes": ["Among the atoms of N, Vzz lies along 2 different directions.", "By Löwdin's projections, N's p orbital along the axis of Vzz holds 1.59 electrons, and the two across it 1.15 each on average. These counts move charge from anions to cations, so they compare only between sites with like neighbours, and to about 0.03 electron. In our tests such counts followed large changes of a gradient, but not always those of about 10%.", "Where the asymmetry is near 1, Vzz's sign and axis say little."]}, "run_times": {"this_property": ["r²SCAN+rVV10 single point with electric field gradients (76 atoms, 60 k-points): 17 s on 16 vCPUs (AMD EPYC).", "r²SCAN+rVV10 single point (76 atoms, 60 k-points): 26 s on 16 vCPUs (AMD EPYC).", "Together these used 11 vCPU-minutes."]}}